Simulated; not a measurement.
{"formula": "MnPt2Al4", "space_group": "R-3m", "property": "magnetic moments under pressure", "method": {"name": "r²SCAN, from cells of slightly less and more volume with the shape and atoms relaxed, at 0 K", "program": "dft", "known_error": "In our tests of r²SCAN on three strongly magnetic metals, the net moment's fall with pressure was within 12% of the measured one in two of them, but three times too small in YFe₂, and in 29 crystals whose d ln m/d ln V was 1 or more, another meta-GGA found no magnetic order in half, and typically differed by a factor of two in the rest."}, "notes": ["The values leave out spin–orbit coupling.", "The remaining notes are on the crystal's structure and ground state.", "r²SCAN can give a metal moments that are too large, or that the real one lacks, and can choose the wrong order."], "structure": {"cell": {"a": 4.266, "c": 20.491}, "sites": [["Mn", "3a", 0, 0, 0], ["Pt", "6c", 0, 0, 0.2534], ["Al", "6c", 0, 0, 0.1303], ["Al", "6c", 0, 0, 0.3857]], "relaxed_in": "r²SCAN", "starting_structure": "a calculated one from the Alexandria database"}, "values": {"log_moment_slope_with_log_volume": 0.68, "hydrostatic_bulk_modulus_GPa": 150}, "ground_state": {"method": "r²SCAN", "program": "dft", "energy_above_hull_meV_per_atom": 0, "magnetic_order": "antiferromagnetic"}, "notes_on_the_results": {"notes": ["With 2% less and more volume (steps of 0.02 in ln V), and the shape and atoms relaxed, in the same magnetic order, the pressure changes by +3.13 and −2.88 GPa, which is a bulk modulus of 150 GPa. Each 1% of volume changes a by 0.31% and c by 0.37%.", "The integral of the spin density's size, which is 0.65 μB per atom, changes by −1.41% when squeezed and by +1.31% when stretched, so d ln m/d ln V is 0.68."]}, "run_times": {"this_property": ["r²SCAN relaxation in a fixed cell, 5 runs (14 atoms, 432 k-points, spin-polarised): from 11 s (2 steps) to 19 s (3 steps) on 16 vCPUs (AMD EPYC), summing to 72 s."]}}